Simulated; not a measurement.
{"formula": "NaZnAsO4·2H2O", "space_group": "P-1", "property": "refractive index and optical absorption", "method": {"name": "r²SCAN by independent particles, moved to HSE06's gap, without excitons, local fields, phonons or spin–orbit coupling", "program": "dft", "known_error": "In our tests on 54 crystals with direct gaps over 1.2 eV, it missed the refractive index measured below the gap by 3% on average, while Abbe numbers were about a quarter too high, and absorption near the edge was often only half the measured."}, "notes": ["The remaining notes are on the crystal's structure and ground state.", "The gap in r²SCAN is typically 20 to 30% too narrow, by our tests."], "structure": {"cell": {"a": 5.693, "b": 6.104, "c": 7.833, "alpha": 92.07, "beta": 92.41, "gamma": 91.27}, "sites": [["Na", "1a", 0, 0, 0], ["Na", "1e", 0.5, 0.5, 0], ["Zn", "2i", 0.1941, 0.2511, 0.6125], ["H", "2i", 0.0358, 0.4075, 0.1497], ["H", "2i", 0.2475, 0.2953, 0.2332], ["H", "2i", 0.3699, 0.89, 0.9696], ["H", "2i", 0.441, 0.8977, 0.1648], ["As", "2i", 0.3113, 0.7543, 0.6173], ["O", "2i", 0.1411, 0.7559, 0.4388], ["O", "2i", 0.1719, 0.322, 0.1203], ["O", "2i", 0.2541, 0.5347, 0.7393], ["O", "2i", 0.2706, 0.9855, 0.7445], ["O", "2i", 0.3357, 0.8252, 0.0777], ["O", "2i", 0.3992, 0.246, 0.4203]], "relaxed_in": "r²SCAN", "starting_structure": "a calculated one from the Materials Project"}, "values": {"refractive_index_at_long_wavelengths": 1.61, "electronic_permittivity": 2.58, "refractive_index_at_589_nm": 1.62, "refractive_index_at_589_nm_by_polarisation": {"at 39° from b": 1.61, "at 51° from a": 1.62, "at 46° from a": 1.65}, "birefringence_at_long_wavelengths": 0.038, "birefringence_at_589_nm": 0.039, "abbe_number": 50, "onset_of_direct_absorption_at_1_per_μm_eV": 5.43, "onset_above_band_gap_eV": 0.15, "onset_of_direct_absorption_at_10_per_μm_eV": 5.94, "direct_absorption_at_589_nm_per_μm": 0, "efficiency_of_an_ideal_solar_cell_0.5_μm_thick_by_direct_absorption_percent": 0.0}, "ground_state": {"method": "r²SCAN", "program": "dft", "energy_above_hull_meV_per_atom": 28, "magnetic_order": "none"}, "notes_on_the_results": {"notes": ["Every transition is moved up by 1.30 eV, which makes the least direct gap 5.33 eV, as in HSE06. The band gap in HSE06 is 5.28 eV, and without phonons nothing is absorbed between the two.", "The transition across r²SCAN's least direct gap, at Γ, is weak: its Kane energy 2|p|²/m is 0.92 eV, as a mean over polarisations. That is summed over the 2 transitions within about 0.03 eV of the lowest. The first transition at that point whose mean Kane energy is 1 eV or more lies 0.32 eV higher.", "Some polarisation reaches 1 per μm at 5.36 eV, and at 5.64 eV all of them do, a spread of 0.28 eV. The first polarisation lies at 14° from b and the last at 44° from c, 86° apart.", "Up to 12 eV, the mean ε₂, smoothed by 0.1 eV, has a peak of 1.5 at 8.5 eV.", "The onsets share the error of HSE06's gap. In our tests on crystals other than halides to which it gave 4 to 6 eV, HSE06 missed 14 measured band gaps by 0.4 eV on average, nearly always too narrow, and 28 edges of absorption by as much, either way."]}, "run_times": {"this_property": ["HSE06 single point with band energies (26 atoms, 24 k-points, bands at 5 k-points): 25 s on 16 vCPUs (Intel Xeon).", "r²SCAN single point with independent-particle optics (26 atoms, 64 k-points, 141 bands, k·p interpolation between the k-points): 39 s on 16 vCPUs (Intel Xeon).", "r²SCAN single point with independent-particle optics (26 atoms, 64 k-points, 1 k-point for the optics, 41 empty bands): 21 s on 16 vCPUs (Intel Xeon).", "Together these used 23 vCPU-minutes."]}}